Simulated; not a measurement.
{"material": "amorphous SiO₂/largely crystalline HfO₂ with an oxide layer of 75% Th and 25% Mo", "family": "dipole layers between amorphous silica and largely crystalline hafnia", "design": {"dopant": "Mo", "codopant": "Th", "share": 75}, "added_cations_1e14_per_cm2": {"Mo": 1.81, "Th": 5.44}, "method": "Learned potentials made this structure. NEP89 quenched the two films, and PET-MAD relaxed them, and then, with every mass set to 25 u, melted the middle of the stack at 5000 K, held it at 3200 K for 4.5 ps, cooled it to 1400 K in 9 ps and then to 100 K, and relaxed it. r²SCAN at 500 eV (PAW, Γ point, dipole correction) then relaxed it for up to 12 steps, towards 0.12 eV/Å. Atoms tagged 0 stayed where the potentials put them, and those tagged 2 moved as one body. The undoped stacks' and crystalline oxides' values were calculated beforehand in the DFT code, with the same PAW files. A threshold shift is the vacuum step of a blank, which is the same stack with a layer of HfO₂, less this stack's.", "check_against_measurements": "This method missed its check: for six elements, differences between mean shifts were 0.32 V off, where 0.25 was allowed and predicting no change gives 0.44. That supports a large change's direction, and not its size. The other quantities are unchecked. No measured shift was compared for Mo. No measured shift was compared for Th.", "limits": "There is no silicon channel, gate metal or fixed charge, and the layer was put at the interface by hand. The potentials have no explicit long-range electrostatics. PET-MAD's energies favour large dipoles more than r²SCAN's do, so it probably exaggerates differences between layers. The slab's free faces can set its gap. The melt's height is fixed by an assumed volume for each oxide, which the added thickness mostly repeats.", "note": "This is one small glass. Its step scatters from glass to glass by 0.6 to 1.2 V, depending on the layer, so only the mean of many is a prediction. A state's shares are as the DFT code divides it among the atoms, and another division would give other shares.", "zero_of_the_shifts": "The blank only adds HfO₂ to HfO₂, which should shift nothing, yet its vacuum step lies 0.26 ± 0.05 V from that of the stack with no layer, for an unknown cause. So the zero of these shifts is unsure by about that much, and those from the blank were mostly more negative than the measured ones.", "threshold_shift_of_all_cells_V": {"mean": -0.302, "standard_error": 0.068, "cells": 125, "mean_from_the_stack_with_no_layer": -0.033}, "r2SCAN": {"vacuum_step_hafnia_less_silica_eV": -0.597, "slab_gap_eV": 2.528, "highest_filled_state_shares": {"Si": 0.0, "O": 0.95, "Hf": 0.04, "Th": 0.0, "Mo": 0.0}, "lowest_empty_state_shares": {"Si": 0.0, "O": 0.38, "Hf": 0.04, "Th": 0.01, "Mo": 0.57}, "threshold_shift_V": -0.821, "largest_force_left_eV_per_angstrom": 0.12, "dopants": {"Mo": {"effective_coordination_number": 4.09, "oxygen_bond_angstrom": 1.804, "share_of_its_oxygens_on_Si": 0.11, "share_of_its_oxygens_on_Hf": 0.44}, "Th": {"effective_coordination_number": 6.07, "oxygen_bond_angstrom": 2.355, "share_of_its_oxygens_on_Si": 0.38, "share_of_its_oxygens_on_Hf": 0.59}}, "Si_O_Si_bridges": 40, "oxygens_on_one_Si": 16, "O_O_bonds": 0}, "structure_from_the_learned_potentials": {"cell_angstrom": [10.5, 10.5, 30.0], "elements": "Si O O Si Si Si Si O O Si Si O Si O O O O O O Si O O Si O O O O Si O Si O Si O O O O O O Si O O O Si O Si O Si Si O Si O Si Si O O Si O O O O O O O Si O Si O O O O O O O O O Hf Hf Hf O O O Hf O Hf O Hf O Hf Hf Hf O O O Hf O O Hf Hf O O Hf Hf O O O Hf O O Hf O O Hf O O O O O Hf Hf O O Hf O O Hf O O Hf Hf O O O O O O O O O O O Hf O O O O O O Th Th Th O O Mo O O O Th O Th O O O O O O O Th Mo O O", "tags": "00011000001101010111011001100101111101110100111110001101111001001010101012121222221222212211211211212121112211121121212211221222211121121121112211111111111111111111111111", "positions_angstrom": [[0.76, 0.581, 5.889], [4.452, 4.374, 8.055], [8.65, 3.185, 6.778], [3.018, 8.841, 14.047], [4.501, 4.918, 14.536], [4.683, 7.5, 6.588], [5.706, 1.906, 5.981], [0.191, 9.733, 6.595], [2.17, 0.05, 5.236], [8.631, 1.666, 6.189], [6.68, 7.557, 10.698], [5.086, 7.486, 10.276], [9.533, 9.768, 7.738], [3.283, 4.912, 15.613], [4.379, 6.017, 5.975], [10.365, 3.708, 11.52], [1.183, 1.844, 6.814], [9.848, 1.821, 9.765], [7.656, 6.469, 14.333], [7.112, 2.807, 11.996], [5.341, 3.475, 5.717], [5.018, 9.86, 9.424], [7.741, 5.708, 12.939], [3.704, 10.429, 7.491], [3.813, 7.754, 7.944], [7.899, 9.446, 13.69], [1.32, 5.905, 11.856], [9.352, 4.511, 7.382], [2.787, 3.875, 6.078], [0.057, 5.089, 12.384], [4.206, 8.718, 5.598], [6.547, 3.504, 15.936], [10.299, 9.9, 9.166], [4.013, 8.623, 12.796], [6.328, 2.468, 17.26], [9.28, 10.26, 11.519], [7.197, 1.58, 5.438], [7.049, 9.038, 11.246], [3.582, 3.428, 9.108], [6.703, 6.429, 11.868], [8.646, 0.603, 7.431], [3.609, 4.183, 10.563], [1.56, 3.396, 7.025], [2.054, 3.38, 8.571], [4.082, 8.476, 9.382], [8.949, 5.218, 16.885], [10.309, 0.409, 10.446], [4.045, 3.368, 11.944], [2.759, 8.293, 10.246], [7.62, 7.162, 7.737], [9.89, 1.242, 5.196], [4.726, 0.668, 8.521], [7.849, 10.135, 12.234], [3.122, 2.207, 12.425], [8.622, 8.436, 7.734], [9.452, 3.304, 10.207], [7.358, 6.994, 9.337], [4.04, 1.881, 9.403], [0.088, 7.17, 16.101], [9.582, 4.357, 8.978], [0.354, 4.46, 6.746], [7.895, 3.223, 10.643], [4.675, 0.869, 5.261], [4.265, 4.461, 6.43], [7.33, 1.219, 12.345], [3.661, 10.243, 5.866], [0.277, 4.78, 14.004], [8.454, 5.859, 7.153], [7.269, 7.1, 18.021], [5.608, 1.663, 7.598], [7.47, 4.066, 13.012], [6.298, 7.531, 6.85], [1.992, 6.906, 19.346], [6.43, 1.554, 24.802], [2.05, 10.139, 18.946], [4.992, 1.553, 23.276], [1.522, 1.319, 13.204], [10.248, 5.049, 23.272], [6.105, 10.302, 22.99], [8.875, 5.048, 24.74], [3.579, 6.809, 22.797], [10.242, 1.553, 23.273], [3.982, 9.261, 15.24], [4.99, 8.555, 23.282], [3.577, 10.306, 22.794], [7.578, 10.302, 24.374], [8.837, 3.293, 22.789], [3.432, 7.041, 20.694], [7.58, 6.801, 24.375], [7.581, 3.298, 24.372], [4.543, 10.202, 19.006], [6.562, 0.162, 15.692], [3.619, 8.558, 24.754], [0.561, 1.373, 19.255], [3.934, 4.644, 12.991], [8.831, 6.803, 22.79], [3.39, 10.434, 20.651], [5.909, 8.713, 19.122], [1.178, 8.554, 24.801], [9.795, 7.194, 18.835], [2.328, 6.803, 24.379], [3.486, 9.974, 17.159], [6.114, 3.302, 22.981], [10.064, 8.453, 21.158], [4.698, 1.43, 21.227], [3.932, 3.131, 20.52], [0.864, 3.301, 22.981], [6.436, 5.049, 24.802], [8.646, 10.233, 20.699], [5.336, 8.705, 17.135], [10.273, 1.102, 14.233], [2.33, 3.301, 24.376], [1.258, 2.0, 17.473], [1.543, 9.529, 16.476], [0.857, 6.803, 22.988], [2.219, 8.751, 21.088], [0.855, 10.304, 22.988], [8.818, 6.722, 20.714], [2.326, 10.304, 24.378], [8.871, 8.553, 24.745], [4.723, 7.075, 19.13], [1.355, 5.842, 15.329], [3.621, 1.554, 24.751], [3.586, 3.3, 22.793], [2.816, 3.012, 16.722], [6.106, 6.804, 22.991], [1.184, 5.05, 24.802], [10.242, 8.554, 23.274], [4.997, 5.05, 23.278], [5.33, 3.523, 14.833], [10.061, 1.47, 21.102], [9.886, 5.104, 21.144], [8.827, 10.304, 22.788], [4.255, 5.133, 21.007], [3.793, 1.294, 16.674], [6.431, 8.552, 24.804], [2.317, 1.801, 20.31], [4.786, 8.657, 21.078], [1.178, 1.556, 24.803], [7.55, 8.521, 20.371], [0.908, 8.543, 19.57], [9.987, 10.149, 19.154], [3.624, 5.052, 24.746], [8.871, 1.548, 24.747], [1.1, 0.741, 11.321], [9.194, 5.932, 12.233], [7.424, 1.197, 20.691], [6.281, 8.2, 15.057], [8.251, 3.201, 20.479], [10.176, 2.848, 15.956], [6.374, 4.962, 16.546], [9.456, 2.575, 18.639], [7.399, 0.937, 16.954], [7.916, 2.8, 15.481], [5.896, 3.338, 19.925], [9.17, 0.676, 16.588], [3.303, 6.783, 11.82], [8.416, 8.398, 16.188], [5.662, 5.119, 18.651], [1.822, 2.537, 14.911], [4.998, 6.421, 14.373], [7.206, 10.386, 18.338], [1.093, 4.476, 16.702], [3.644, 3.73, 18.507], [2.23, 7.386, 14.172], [7.425, 5.465, 20.122], [10.313, 9.525, 15.24], [8.907, 6.898, 17.24], [5.544, 2.914, 11.709], [1.833, 9.933, 13.783]]}, "structure_after_r2SCAN": {"cell_angstrom": [10.5, 10.5, 30.0], "elements": "Si O O Si Si Si Si O O Si Si O Si O O O O O O Si O O Si O O O O Si O Si O Si O O O O O O Si O O O Si O Si O Si Si O Si O Si Si O O Si O O O O O O O Si O Si O O O O O O O O O Hf Hf Hf O O O Hf O Hf O Hf O Hf Hf Hf O O O Hf O O Hf Hf O O Hf Hf O O O Hf O O Hf O O Hf O O O O O Hf Hf O O Hf O O Hf O O Hf Hf O O O O O O O O O O O Hf O O O O O O Th Th Th O O Mo O O O Th O Th O O O O O O O Th Mo O O", "tags": "00011000001101010111011001100101111101110100111110001101111001001010101012121222221222212211211211212121112211121121212211221222211121121121112211111111111111111111111111", "positions_angstrom": [[0.76, 0.581, 5.889], [4.452, 4.374, 8.055], [8.65, 3.185, 6.778], [2.95, 8.685, 13.988], [4.418, 4.774, 14.537], [4.683, 7.5, 6.588], [5.706, 1.906, 5.981], [0.191, 9.733, 6.595], [2.17, 0.05, 5.236], [8.631, 1.666, 6.189], [6.658, 7.495, 10.692], [5.08, 7.442, 10.239], [9.533, 9.768, 7.738], [3.238, 4.784, 15.656], [4.379, 6.017, 5.975], [10.317, 3.673, 11.489], [1.183, 1.844, 6.814], [9.854, 1.808, 9.701], [7.625, 6.394, 14.296], [7.087, 2.757, 11.976], [5.341, 3.475, 5.717], [5.024, 9.848, 9.41], [7.722, 5.641, 12.904], [3.704, 10.429, 7.491], [3.813, 7.754, 7.944], [7.928, 9.395, 13.66], [1.251, 5.888, 11.678], [9.352, 4.511, 7.382], [2.787, 3.875, 6.078], [0.032, 5.074, 12.303], [4.206, 8.718, 5.598], [6.406, 3.315, 15.851], [10.309, 9.877, 9.15], [4.025, 8.484, 12.796], [6.175, 2.337, 17.201], [9.203, 10.271, 11.436], [7.197, 1.58, 5.438], [7.01, 8.969, 11.264], [3.579, 3.419, 9.106], [6.663, 6.335, 11.83], [8.646, 0.603, 7.431], [3.571, 4.127, 10.58], [1.56, 3.396, 7.025], [2.054, 3.38, 8.571], [4.079, 8.466, 9.391], [8.837, 5.001, 16.717], [10.281, 0.403, 10.408], [3.992, 3.274, 11.957], [2.761, 8.274, 10.252], [7.62, 7.162, 7.737], [9.89, 1.242, 5.196], [4.726, 0.668, 8.521], [7.816, 10.099, 12.214], [3.148, 2.031, 12.377], [8.622, 8.436, 7.734], [9.423, 3.271, 10.176], [7.364, 6.971, 9.331], [4.034, 1.873, 9.395], [-0.017, 7.008, 16.043], [9.582, 4.357, 8.978], [0.354, 4.46, 6.746], [7.864, 3.142, 10.606], [4.675, 0.869, 5.261], [4.265, 4.461, 6.43], [7.25, 1.164, 12.333], [3.661, 10.243, 5.866], [0.297, 4.756, 13.899], [8.454, 5.859, 7.153], [7.136, 6.829, 17.87], [5.608, 1.663, 7.598], [7.506, 3.997, 12.994], [6.298, 7.531, 6.85], [1.872, 6.701, 19.191], [6.208, 1.289, 24.724], [1.852, 9.911, 18.875], [4.77, 1.288, 23.198], [1.524, 1.179, 13.191], [10.026, 4.783, 23.194], [5.883, 10.037, 22.912], [8.653, 4.782, 24.662], [3.357, 6.543, 22.719], [10.02, 1.287, 23.196], [3.858, 9.107, 15.215], [4.768, 8.289, 23.204], [3.355, 10.041, 22.716], [7.356, 10.036, 24.296], [8.615, 3.028, 22.711], [3.272, 6.797, 20.598], [7.358, 6.536, 24.297], [7.359, 3.033, 24.294], [4.351, 9.934, 18.948], [6.394, 0.022, 15.659], [3.397, 8.293, 24.676], [0.364, 1.114, 19.154], [3.75, 4.515, 13.018], [8.609, 6.538, 22.712], [3.186, 10.187, 20.58], [5.746, 8.483, 19.033], [0.956, 8.288, 24.724], [9.643, 6.914, 18.747], [2.106, 6.538, 24.301], [3.31, 9.773, 17.108], [5.892, 3.036, 22.903], [9.87, 8.186, 21.074], [4.481, 1.166, 21.153], [3.744, 2.881, 20.45], [0.642, 3.035, 22.903], [6.214, 4.784, 24.724], [8.471, 9.965, 20.616], [5.226, 8.492, 17.058], [10.24, 0.983, 14.164], [2.108, 3.036, 24.298], [1.068, 1.835, 17.393], [1.4, 9.355, 16.383], [0.635, 6.538, 22.91], [2.022, 8.482, 21.007], [0.633, 10.039, 22.91], [8.636, 6.452, 20.617], [2.104, 10.039, 24.3], [8.649, 8.288, 24.667], [4.605, 6.819, 19.057], [1.308, 5.718, 15.322], [3.399, 1.288, 24.673], [3.364, 3.034, 22.715], [2.663, 2.829, 16.684], [5.884, 6.539, 22.913], [0.962, 4.785, 24.724], [10.02, 8.288, 23.196], [4.775, 4.785, 23.2], [5.213, 3.328, 14.718], [9.869, 1.21, 21.004], [9.685, 4.841, 21.073], [8.605, 10.038, 22.71], [4.069, 4.885, 20.934], [3.616, 1.096, 16.66], [6.209, 8.287, 24.727], [2.121, 1.564, 20.206], [4.591, 8.403, 21.01], [0.956, 1.291, 24.725], [7.38, 8.253, 20.265], [0.732, 8.289, 19.485], [9.809, 9.88, 19.06], [3.402, 4.787, 24.669], [8.649, 1.282, 24.669], [1.058, 0.701, 11.3], [9.161, 5.92, 12.189], [7.227, 0.907, 20.63], [6.18, 8.084, 15.015], [8.034, 2.917, 20.418], [10.044, 2.669, 15.854], [6.205, 4.793, 16.411], [9.19, 2.264, 18.542], [7.282, 0.792, 16.897], [7.768, 2.588, 15.409], [5.705, 3.084, 19.863], [9.035, 0.486, 16.461], [3.265, 6.668, 11.772], [8.309, 8.243, 16.138], [5.483, 4.844, 18.556], [1.779, 2.424, 14.836], [4.948, 6.259, 14.313], [7.042, 10.215, 18.251], [0.961, 4.295, 16.61], [3.479, 3.533, 18.455], [2.18, 7.219, 14.078], [7.264, 5.19, 19.98], [10.158, 9.335, 15.13], [8.772, 6.672, 17.132], [5.527, 2.961, 11.71], [1.777, 9.766, 13.68]]}, "run_times": ["melt and quench of 2 cells with the learned potential PET-MAD, 64 runs (170 atoms): 2,316 to 6,025 s each on 4 vCPUs (AMD EPYC, Intel Xeon).", "r²SCAN relaxation, 127 runs (170 atoms): 137 to 1,621 s each on 16 vCPUs (AMD EPYC, Intel Xeon).", "HSE06 single point, 4 runs (170 atoms): 528 to 2,302 s each on 16 vCPUs (AMD EPYC, Intel Xeon)."]}